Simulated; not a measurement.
{"molecule": "Ir(NO)", "what": "The cross section and rate for the ionisation of nitrosyliridium by electrons, with its polarisability, in the gas", "formula": "IrNO", "ligands": {"NO": "nitrosyl"}, "about": "Each species is calculated as one molecule in vacuum, in its lowest form found. Molecules are chosen to fill series, and some have never been made.", "series": ["The ions of M(NO), in the gas", "The ions of IrL (L neutral), in the gas", "The ions of Ir(CO)ₙ(NO), in the gas"], "method": {"structure": "The lowest form found of the neutral, a singlet, from starts that the learned potential OrbMol-v2 proposed. It was relaxed in ωB97X-D3(BJ), in PySCF.", "cross_section": "The binary-encounter-Bethe (BEB) model of Kim and Rudd (Phys. Rev. A 50, 3954), a formula with no fitted constant, on the binding and kinetic energies of Hartree–Fock orbitals from PySCF 2.15.1. Those are in def2-TZVP. The level with the largest share (100%) of the orbital that ωB97X-D3(BJ)'s ion lacks is moved to ωB97M-V's vertical ionisation energy, as is any that lies above that, and the others keep Hartree–Fock's energies, which are often too deep. The rates depend strongly on those levels, so they're rougher than the peak. It's the total over all the ions that a collision gives, but leaves out excitation followed by autoionisation. Orbitals of like energies are listed together. Atoms beyond Ne have that basis uncontracted, and SBKJC core potentials, after Huo and Kim (Chem. Phys. Lett. 319, 576). Ionisation from those cores is left out.", "on_G₀W₀'s_levels": "The same sum, on ωB97X-D3(BJ)'s orbitals in that basis, with their binding energies from PySCF's G₀W₀ (density-fitted, by analytic continuation), and with no level moved. Each estimates a band of the photoelectron spectrum, without spin–orbit coupling, though beyond about 20 eV a real band often breaks up into satellites. Levels that DFT puts deeper than 40 eV only keep DFT's energies, and are marked so. A level's make-up is Löwdin's, in the free atoms' orbitals.", "dipole_and_polarisability": "ωB97M-V without its VV10 term, in PySCF, with all electrons in x2c-TZVPPall and diffuse functions. The polarisability is the electronic part alone, from the dipole in small static fields."}, "checks_against_measurements": ["On 1 measured peak cross section of a transition metal's compound, BEB on Hartree–Fock's levels is off by 0.30 Å² (2.0%), but that is too few to judge. BEB on G₀W₀'s levels is off by 9.7%.", "The rates, and the cross sections away from the peak, aren't checked.", "On 23 measured first photoelectron bands of transition metals' compounds (mostly closed shells), G₀W₀ is off by a mean of 0.25 eV (2.6%) and at most 0.7 eV, which passes the limit of 5% that was set beforehand. Their deeper levels aren't checked.", "On 16 measured polarisabilities (of hydrides, halides, three metallocenes and OsO4), ωB97M-V is off by a mean of 0.31 Å³ (3.6%), which passes the limit of 6% that was set beforehand, as do its trends. It had no case like this one, so this counts as unchecked."], "doubts": ["Some of these results are doubtful; see the notes after them."], "vertical_ionisation_energy_eV": {"ωB97M-V": 8.05, "PBE0-D3(BJ)": 8.27, "r²SCAN-D4": 8.31, "B2GP-PLYP-D3(BJ)": 8.99, "CCSD(T)": 8.44}, "Hartree–Fock_orbitals_[binding_eV,kinetic_eV,electrons]": [[8.8, 38.6, 2], [9.9, 57.2, 4, "moved to the ionisation energy"], [10.5, 57.7, 4], [18.9, 52.3, 4], [20.5, 70.1, 2], [26.8, 73.7, 2], [43.0, 75.8, 2], [65.4, 59.9, 4], [67.0, 59.2, 2], [113.2, 45.5, 2], [429.7, 602.3, 2], [561.9, 794.5, 2]], "BEB_cross_section_Å²": {"10 eV": 0.774, "12 eV": 1.91, "15 eV": 3.52, "20 eV": 5.53, "30 eV": 8.22, "50 eV": 10.3, "70 eV": 10.7, "100 eV": 10.4, "200 eV": 8.39, "500 eV": 5.04, "1000 eV": 3.09}, "its_peak": {"eV": 72, "Å²": 10.7}, "BEB_rate_coefficient_for_Maxwellian_electrons_m³_per_s": {"kT = 2 eV": {"value": 9.2e-16, "with_the_methods'_highest_and_lowest_ionisation_energies": [6.2e-16, 9.2e-16]}, "kT = 3 eV": {"value": 5.1e-15, "with_the_methods'_highest_and_lowest_ionisation_energies": [3.9e-15, 5.1e-15]}, "kT = 5 eV": {"value": 2.4e-14, "with_the_methods'_highest_and_lowest_ionisation_energies": [2e-14, 2.4e-14]}, "kT = 10 eV": {"value": 9.3e-14, "with_the_methods'_highest_and_lowest_ionisation_energies": [8.3e-14, 9.3e-14]}}, "on_G₀W₀'s_levels": {"G₀W₀_levels_[binding_eV,kinetic_eV,electrons,make-up]": [[8.1, 56.1, 4, "100% Ir 5d"], [8.4, 36.9, 2, "48% Ir 5d, 47% Ir 6s"], [10.4, 60.5, 4, "58% Ir 5d, 34% O 2p"], [17.0, 53.2, 4, "47% N 2p, 44% O 2p"], [18.2, 71.6, 2, "48% O 2p, 21% O 2s"], [23.3, 74.2, 2, "36% N 2s, 20% N 2p"], [36.9, 77.1, 2, "45% O 2s, 27% N 2s"], [58.3, 60.6, 4, "100% Ir 5p", "DFT's"], [60.3, 59.6, 2, "97% Ir 5p", "DFT's"], [102.0, 46.6, 2, "98% Ir 5s", "DFT's"], [397.4, 601.4, 2, "100% N 1s", "DFT's"], [525.5, 793.7, 2, "100% O 1s", "DFT's"]], "BEB_cross_section_Å²": {"10 eV": 0.85, "12 eV": 2.04, "15 eV": 3.68, "20 eV": 5.85, "30 eV": 8.71, "50 eV": 10.9, "70 eV": 11.3, "100 eV": 11.0, "200 eV": 8.84, "500 eV": 5.3, "1000 eV": 3.24}, "its_peak": {"eV": 72, "Å²": 11.3}, "BEB_rate_coefficient_for_Maxwellian_electrons_m³_per_s": {"kT = 2 eV": 9.8e-16, "kT = 3 eV": 5.4e-15, "kT = 5 eV": 2.5e-14, "kT = 10 eV": 9.9e-14}, "agreement": "Its first level, at 8.12 eV, is 4% below ωB97M-V's vertical ionisation energy without its spin–orbit shift. Its peak is 6% above that on Hartree–Fock's levels, and its rate at kT = 3 eV is 6% above theirs."}, "in_ωB97M-V": {"dipole_moment_D": 2.86, "mean_polarisability_Å³": 8.62}, "atoms_in_ωB97X-D3(BJ)_Å": "Ir 0.000 0.000 0.000; N -0.974 -1.313 -0.263; O -1.652 -2.227 -0.448", "notes_on_the_results": {"doubts": ["ωB97M-V is 0.38 eV from CCSD(T) for the vertical ionisation energy, so the main value is unsure.", "The double hybrid lies 0.69 eV outside the other functionals' range for the vertical ionisation energy. Either side may be wrong, as where one determinant describes a species badly.", "The spin–orbit shift, which is only rough for a transition metal's ions, is 0.38 eV for the vertical ionisation energy.", "In the reference determinant of B2GP-PLYP-D3(BJ), Ir(NO)⁺ at the neutral's structure is a mixture of spins (⟨S²⟩ is 1.13, against 0.75 for a pure doublet), which makes B2GP-PLYP-D3(BJ) less sure."]}, "run_times": ["ωB97X-D3(BJ) relaxations of a neutral species, with its vibrations, and its single points in four functionals and with spin–orbit coupling, and its ions at that structure, its Hartree–Fock orbitals and its dipole in small fields, in PySCF (3 atoms): 530 s on 4 vCPUs (AMD EPYC).", "a repeat of a neutral's Hartree–Fock orbitals, in PySCF (3 atoms): 8 s on 16 vCPUs (AMD EPYC).", "ωB97X-D3(BJ) single points of a neutral and its cation, with the neutral's Hartree–Fock orbitals and G0W0 levels, in PySCF (3 atoms): 18 s on 4 vCPUs (AMD EPYC)."]}